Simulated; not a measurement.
{"formula": "Y3Pd8Ag", "space_group": "R3m", "property": "electric field gradients and quadrupole couplings", "method": {"name": "r²SCAN", "program": "our DFT code", "known_error": "In our tests on 74 crystals, 83 quadrupole couplings of various elements lay typically 10% from the measured ones, and within 25% four times in five, though small ones can be far off."}, "notes": ["The gradients are for atoms at rest. Vzz is the tensor's principal value of largest size. A coupling is the size of eQVzz/h, for the isotope's tabulated quadrupole moment Q (Stone, IAEA, INDC(NDS)-0833, 2021). A site's number counts its element's sites in the structure's order."], "caution": "Some of these results are doubtful; see the notes after them.", "structure": {"cell": {"a": 5.352, "c": 26.372}, "sites": [["Y", "3a", 0, 0, 0], ["Y", "3a", 0, 0, 0.1311], ["Y", "3a", 0, 0, 0.5208], ["Pd", "3a", 0, 0, 0.321], ["Pd", "3a", 0, 0, 0.8209], ["Pd", "9b", 0.1664, 0.8336, 0.405], ["Pd", "9b", 0.1682, 0.8318, 0.9037], ["Ag", "3a", 0, 0, 0.6393]], "relaxed_in": "r²SCAN", "starting_structure": "a guess, made by putting other elements into a known structure and scaling its cell"}, "values": {"sites": {"Y1": {"Vzz_1e21_V_per_m2": 1.51, "asymmetry": 0.0}, "Y2": {"Vzz_1e21_V_per_m2": 0.77, "asymmetry": 0.0}, "Y3": {"Vzz_1e21_V_per_m2": 2.3, "asymmetry": 0.0}, "Pd1": {"Vzz_1e21_V_per_m2": -6.85, "asymmetry": 0.0, "Vzz_axis": "along c", "isotope": "105Pd", "quadrupole_coupling_size_MHz": 109, "highest_NQR_line_MHz": 32.8}, "Pd2": {"Vzz_1e21_V_per_m2": -11.0, "asymmetry": 0.0, "Vzz_axis": "along c", "isotope": "105Pd", "quadrupole_coupling_size_MHz": 176, "highest_NQR_line_MHz": 52.7}, "Pd3": {"Vzz_1e21_V_per_m2": -9.72, "asymmetry": 0.57, "Vzz_axis": "at 34° to its shortest bond (to Pd)", "isotope": "105Pd", "quadrupole_coupling_size_MHz": 155, "highest_NQR_line_MHz": 44.1}, "Pd4": {"Vzz_1e21_V_per_m2": -10.5, "asymmetry": 0.24, "Vzz_axis": "at 35° to its shortest bond (to Pd)", "isotope": "105Pd", "quadrupole_coupling_size_MHz": 167, "highest_NQR_line_MHz": 49.7}, "Ag": {"Vzz_1e21_V_per_m2": -1.17, "asymmetry": 0.0}}}, "ground_state": {"method": "r²SCAN", "program": "our DFT code", "energy_above_hull_meV_per_atom": 126, "magnetic_order": "none"}, "notes_on_the_results": {"notes": ["By Löwdin's projections, Pd2's d orbitals hold 9.33 electrons, and dxy + dx²−y² − (dxz + dyz)/2 − dz² is +0.04, with z along the axis of Vzz; Pd3's d orbitals hold 9.35 electrons, and dxy + dx²−y² − (dxz + dyz)/2 − dz² is +0.04, with z along the axis of Vzz; Pd4's d orbitals hold 9.33 electrons, and dxy + dx²−y² − (dxz + dyz)/2 − dz² is +0.04, with z along the axis of Vzz. These counts move charge from anions to cations, so they compare only between sites with like neighbours, and to about 0.03 electron. A positive imbalance makes Vzz more positive, but uneven p orbitals, which aren't counted, often outweigh it.", "The gradient at Pd1, Pd2, Pd3 and Pd4 is what is left of large parts that cancel. In our repeats of gradients over 0.3 × 10²¹ V/m² that passed our other checks, our DFT code's and VASP's sizes differed by over a quarter at 3 of 36 sites of Pd and 12 of 55 of Pt.", "At Y1, Y2, Y3 and Ag, a coarser mesh of k-points may change the gradient by up to a quarter, or by 0.04 × 10²¹ V/m² where it is small."]}, "run_times": {"this_property": ["Our DFT code, r²SCAN single point with electric field gradients (12 atoms, 864 k-points): 46 s on 16 vCPUs (Intel Xeon).", "Our DFT code, r²SCAN single point with electric field gradients (12 atoms, 500 k-points): 38 s on 4 vCPUs (AMD EPYC).", "Our DFT code, r²SCAN single point (12 atoms, 500 k-points): 50 s on 4 vCPUs (AMD EPYC).", "Together these used 18 vCPU-minutes."]}}